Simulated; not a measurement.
{"material": "amorphous Si₄₄Se₅₆", "family": "selector and phase-change alloys", "design": {"base": "Se", "second": "Si", "second_percent": 44, "third": null, "third_percent": 0, "fourth": null, "fourth_percent": 0}, "nominal_atomic_percent": {"Se": 56.0, "Si": 44.0}, "method": "One cell of this glass, which learned potentials quenched from the melt and DFT then relaxed. One cell's values scatter about the glass's. The melts were cooled under a load, which was chosen to bring six trial glasses near their measured densities. So fast a quench leaves more disorder than a real glass has, and the composition may really crystallise or unmix. VASP then calculated the cells in r²SCAN+rVV10 at one k-point, without spin. A cell counts as relaxed if no force is over 0.15 eV/Å. A learned potential proposes how the ions follow a strain or a field, and directions in which it slides are pinned. That can leave one cell's modulus a fifth too high. The moduli are Voigt's averages, an upper bound. Neighbours are counted within 0.4 Å of the sum of their covalent radii but not across four-membered rings, and their means are over the atoms. The mean bond length averages each kind of bond's median. The formation energy is from the elements' crystals and molecules, whose runs had their own cutoff and k-meshes, with no correction. The electrons' responses are plain r²SCAN's. The spectrum is of independent electrons on a finer mesh, with the empty bands raised by HSE06's shift. Tauc's line is fitted where α is 100,000 to 400,000 per cm. The index is at 1550 nm, from that spectrum alone. The index leaves out the defects' absorption, below the Tauc gap or under 0.25 eV in r²SCAN. A nearly gapless cell's index can be a fifth from the others'.", "check_against_measurements": {"summary": "Against measurements on chalcogenide films and glasses, this method's mean error, and its root-mean-square error in a change, were: density 3% low and 4% (32 cases, and 1 with no value); Young's modulus 14% low and 20% (32 cases); index 7% high and 11% (18 cases); dielectric constant κ 4% high and 24% (8 cases, and 2 with no value); Tauc gap 22% low and 29% (27 cases). Over amorphous materials of all sorts, they were 1% high and 2% for 50 bond lengths, and 1% high and 13% for 53 coordination numbers. Between like materials the Tauc gap did no better than predicting no change. There were too few cases to judge dielectric constant κ. No formation energy or thermal conductivity was compared.", "properties": {"density": {"bar": "met", "least_change_taken_as_resolved": "10%"}, "Young's modulus": {"bar": "missed, with an error in a change of 20%, against a bar of 13% and 44% for predicting no change", "least_change_taken_as_resolved": "22%"}, "refractive index": {"bar": "missed, with an error in a change of 11%, against a bar of 3.5% and 22% for predicting no change", "least_change_taken_as_resolved": "13%"}, "mean bond length": {"bar": "missed, with an error in a change of 2.7% among films, against a bar of 2% and 22% for predicting no change", "least_change_taken_as_resolved": "4%"}, "mean coordination number": {"bar": "missed, with an error in a change of 13% (15% among films), against a bar of 10% and 69% for predicting no change", "least_change_taken_as_resolved": "17%"}}, "failed": {"Tauc gap, between like materials": "an error in a change of 29%, against a bar of 9% and 24% for predicting no change"}}, "atoms_in_the_cell": {"Se": 56, "Si": 44}, "density_g_per_cm3": 2.823, "youngs_modulus_gpa": 14.2, "mean_coordination": 2.88, "mean_bond_length_angstrom": 2.307, "formation_energy_ev_per_atom": -0.281, "static_dielectric_constant": 5.757, "refractive_index": 2.179, "tauc_gap_ev": 2.206, "bulk_modulus_gpa": 8.526, "shear_modulus_gpa": 5.808, "electronic_dielectric_constant": 4.575, "hse06_gap_between_levels_at_gamma_ev": 1.365, "failures": [], "structure_from_the_learned_potential": {"cubic_cell_side_angstrom": 14.804, "positions_angstrom": {"Se": [[9.636, 0.057, 11.304], [11.042, 7.308, 4.575], [9.943, 6.241, 11.893], [1.662, 12.039, 10.374], [7.422, 13.146, 2.45], [6.443, 1.12, 4.202], [4.219, 0.89, 7.014], [2.031, 13.296, 1.995], [0.943, 9.688, 6.142], [2.283, 1.994, 0.959], [0.098, 0.869, 10.621], [0.14, 6.739, 3.412], [3.795, 1.762, 10.99], [5.006, 13.452, 14.692], [7.398, 1.686, 13.483], [1.717, 5.207, 13.716], [13.98, 2.769, 14.254], [10.391, 14.356, 14.735], [1.894, 14.281, 13.278], [12.672, 11.433, 4.969], [5.961, 13.974, 10.912], [10.809, 11.709, 2.055], [4.987, 10.819, 11.741], [11.801, 13.267, 8.265], [9.66, 3.287, 10.001], [0.087, 10.368, 2.484], [12.498, 9.481, 8.143], [8.08, 12.013, 13.39], [13.695, 14.69, 1.561], [11.452, 3.679, 5.698], [7.448, 5.494, 5.632], [14.324, 5.782, 7.07], [0.983, 13.521, 5.689], [7.486, 6.392, 9.333], [13.727, 7.056, 10.721], [4.513, 12.562, 4.724], [11.841, 0.337, 5.306], [1.097, 4.335, 10.202], [9.267, 12.358, 5.642], [7.94, 1.191, 7.624], [11.516, 9.581, 11.868], [3.703, 4.592, 6.042], [14.489, 3.043, 3.338], [7.614, 4.778, 1.829], [13.416, 12.562, 12.107], [8.957, 8.951, 14.757], [4.506, 5.216, 10.127], [11.009, 6.51, 0.786], [8.157, 9.445, 3.519], [14.307, 8.311, 14.714], [0.908, 2.229, 6.979], [12.731, 3.214, 8.905], [3.649, 9.043, 3.595], [10.827, 3.1, 13.393], [10.817, 6.519, 8.127], [3.127, 10.061, 14.743]], "Si": [[1.816, 1.387, 12.021], [6.188, 1.869, 6.337], [4.714, 11.029, 3.015], [7.556, 2.478, 9.519], [10.798, 2.907, 0.889], [11.407, 13.024, 6.033], [11.889, 7.35, 12.041], [6.304, 4.47, 8.94], [3.697, 11.956, 1.082], [8.452, 4.312, 3.908], [12.255, 4.894, 7.448], [5.893, 4.168, 6.624], [13.181, 9.254, 10.308], [5.987, 12.575, 12.737], [13.365, 11.616, 8.284], [9.53, 5.533, 9.738], [14.804, 3.879, 8.249], [9.623, 1.154, 13.297], [2.318, 12.49, 4.149], [8.512, 2.673, 1.431], [14.086, 4.998, 2.212], [3.136, 3.492, 9.63], [14.302, 11.319, 10.391], [0.053, 1.821, 1.463], [11.78, 4.693, 2.074], [8.531, 1.936, 3.65], [1.514, 2.91, 13.803], [7.148, 10.413, 14.755], [6.91, 10.904, 2.28], [7.464, 0.848, 11.306], [3.073, 2.83, 7.357], [14.458, 5.068, 14.702], [11.496, 0.775, 1.527], [14.55, 11.65, 6.26], [10.656, 5.08, 4.086], [11.531, 8.128, 2.494], [13.9, 8.362, 2.178], [1.762, 10.222, 4.087], [5.134, 9.556, 13.675], [12.843, 6.681, 14.076], [9.805, 9.653, 1.961], [0.544, 13.632, 11.589], [9.434, 12.975, 3.443], [10.358, 0.345, 3.567]]}}, "structure_relaxed_by_dft": {"cubic_cell_side_angstrom": 14.93, "positions_angstrom": {"Se": [[9.87, 0.087, 11.54], [11.033, 7.457, 4.595], [10.173, 6.135, 11.981], [1.609, 12.182, 10.618], [7.48, 13.352, 2.51], [6.567, 1.17, 4.312], [4.488, 0.83, 7.268], [2.035, 13.446, 1.892], [0.971, 9.778, 6.018], [2.157, 2.066, 0.884], [14.841, 0.856, 10.731], [0.01, 6.85, 3.397], [3.632, 1.46, 11.171], [4.929, 13.721, 14.583], [7.368, 1.664, 13.422], [1.491, 5.257, 13.768], [13.921, 2.816, 14.377], [10.332, 14.639, 0.141], [1.49, 14.447, 13.521], [12.809, 11.576, 4.942], [6.222, 14.01, 10.844], [10.878, 11.89, 2.04], [5.238, 10.862, 11.825], [11.961, 13.234, 8.306], [9.939, 3.207, 10.07], [0.044, 10.523, 2.428], [12.774, 9.468, 8.144], [8.146, 12.297, 13.613], [13.738, 14.897, 1.639], [11.677, 3.763, 5.695], [7.68, 5.465, 5.942], [14.555, 5.783, 7.151], [1.011, 13.62, 5.646], [7.632, 6.254, 9.568], [13.932, 7.121, 10.87], [4.524, 12.734, 4.605], [11.893, 0.346, 5.452], [1.247, 4.346, 10.239], [9.392, 12.442, 5.632], [8.229, 1.123, 7.638], [11.554, 9.559, 11.811], [3.914, 4.522, 6.27], [14.546, 3.139, 3.334], [7.605, 4.879, 2.106], [13.325, 12.615, 12.038], [9.028, 9.151, 14.87], [4.763, 4.845, 10.478], [11.005, 6.637, 0.847], [8.179, 9.656, 3.501], [14.291, 8.458, 14.837], [1.099, 2.205, 7.057], [12.971, 3.161, 8.888], [3.678, 9.259, 3.415], [10.761, 3.218, 13.68], [11.025, 6.498, 8.256], [3.138, 10.316, 14.705]], "Si": [[1.607, 1.362, 12.164], [6.411, 1.824, 6.464], [4.75, 11.259, 2.849], [7.859, 2.357, 9.571], [10.682, 2.996, 1.049], [11.525, 13.115, 6.063], [12.032, 7.371, 12.115], [6.526, 4.3, 9.133], [3.747, 12.155, 0.893], [8.551, 4.348, 4.101], [12.466, 4.896, 7.496], [6.104, 4.095, 6.831], [13.331, 9.284, 10.358], [6.078, 12.707, 12.776], [13.578, 11.633, 8.266], [9.726, 5.451, 9.829], [0.131, 3.858, 8.296], [9.616, 1.232, 13.507], [2.327, 12.643, 4.037], [8.35, 2.703, 1.441], [14.071, 5.087, 2.227], [3.238, 3.299, 9.824], [14.419, 11.381, 10.434], [14.874, 1.902, 1.454], [11.761, 4.789, 2.117], [8.637, 2.024, 3.684], [1.305, 2.962, 13.873], [7.162, 10.584, 14.817], [6.98, 11.113, 2.198], [7.661, 0.761, 11.332], [3.261, 2.738, 7.54], [14.395, 5.112, 14.824], [11.555, 0.919, 1.67], [14.715, 11.742, 6.208], [10.728, 5.203, 4.176], [11.555, 8.29, 2.509], [13.94, 8.522, 2.177], [1.777, 10.38, 3.97], [5.225, 9.494, 13.752], [12.85, 6.8, 14.237], [9.845, 9.845, 1.955], [0.33, 13.744, 11.715], [9.521, 13.163, 3.453], [10.436, 0.42, 3.682]]}}, "run_times": ["melt and quench on a learned NEP in LAMMPS, and an anneal on PET-MAD-S 1.6, 6 runs (100 atoms): 1,025 to 1,618 s each on 4 vCPUs (AMD EPYC).", "r²SCAN+rVV10 relaxation in VASP, 6 runs (100 atoms): 520 to 2,048 s each on 16 vCPUs (AMD EPYC, Intel Xeon).", "r²SCAN response to a field in VASP, 4 runs (100 atoms): 1,579 to 2,584 s each on 16 vCPUs (AMD EPYC, Intel Xeon).", "r²SCAN+rVV10 force constants in VASP, 4 runs (100 atoms): 513 to 902 s each on 16 vCPUs (AMD EPYC, Intel Xeon).", "r²SCAN+rVV10 elastic constants in VASP, 6 runs (100 atoms): 1,045 to 1,796 s each on 16 vCPUs (AMD EPYC, Intel Xeon).", "HSE06 levels in VASP, 4 runs (100 atoms): 82 to 238 s each on 16 vCPUs (AMD EPYC, Intel Xeon).", "r²SCAN optical spectrum in VASP, 4 runs (100 atoms): 443 to 926 s each on 16 vCPUs (AMD EPYC, Intel Xeon)."]}